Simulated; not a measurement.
{"formula": "C24H20BrNO3", "space_group": "P1", "property": "Bader charges", "method": {"name": "r²SCAN+rVV10, with Bader's analysis of the density", "program": "our DFT code", "known_error": "In our tests on over 100 crystals, our DFT code's and VASP's mean charges of an element differed by 0.01 e in the median, and by about 0.3 e at most, in perchlorates, where our DFT code's match a calculation with all the electrons."}, "notes": ["Sites are numbered by element in the order of the structure's list, and are given only where an element's atoms differ by 0.05 e or more.", "A Bader charge is not an oxidation state: in a salt it's usually smaller, and in an alloy it also counts how the atoms share the space.", "Our own script averages the atoms' charges, and gives any maximum of the density on a bond between two like atoms of a non-metal or metalloid to those atoms.", "The remaining notes are on the crystal's structure and ground state.", "In a crystal of molecules, the gap in r²SCAN+rVV10 was typically 35 to 45% narrower than by G₀W₀ in our tests."], "values": {"mean_charges_e": {"C": 0.15, "H": 0.06, "O": -1.2, "N": -1.23, "Br": -0.09}, "charges_of_unlike_sites_e": {"C1": -0.04, "C2": 0.43, "C3": 1.5, "C4": -0.02, "C5": -0.02, "C6": -0.04, "C7": 0.35, "C8": -0.04, "C9": 0.01, "C10": 0.02, "C11": -0.05, "C12": -0.02, "C13": -0.13, "C14": -0.05, "C15": -0.05, "C16": 0.01, "C17": -0.05, "C18": -0.06, "C19": -0.04, "C20": -0.05, "C21": -0.03, "C22": 1.7, "C23": 0.36, "C24": -0.05, "H1": 0.07, "H2": 0.03, "H3": 0.05, "H4": 0.1, "H5": 0.04, "H6": 0.08, "H7": 0.06, "H8": 0.02, "H9": 0.07, "H10": 0.06, "H11": 0.06, "H12": 0.1, "H13": 0.1, "H14": 0.08, "H15": 0.07, "H16": 0.06, "H17": 0.05, "H18": 0.06, "H19": 0.05, "H20": 0.07, "O1": -1.16, "O2": -1.24, "O3": -1.21}, "mean_basin_volumes_Å3": {"C": 10.1, "H": 6.5, "O": 15.7, "N": 10.9, "Br": 37.2}}, "structure": {"cell": {"a": 7.134, "b": 8.184, "c": 9.341, "alpha": 72.45, "beta": 79.48, "gamma": 71.26}, "sites": [["C", "1a", 0, 0, 0], ["C", "1a", 0.0046, 0.2558, 0.3707], ["C", "1a", 0.0647, 0.4957, 0.6695], ["C", "1a", 0.1068, 0.8536, 0.2514], ["C", "1a", 0.1002, 0.5241, 0.9164], ["C", "1a", 0.1347, 0.9585, 0.1045], ["C", "1a", 0.1572, 0.7719, 0.5241], ["C", "1a", 0.1961, 0.472, 0.7863], ["C", "1a", 0.2091, 0.5087, 0.0309], ["C", "1a", 0.2544, 0.8061, 0.3635], ["C", "1a", 0.3883, 0.0295, 0.6749], ["C", "1a", 0.4014, 0.3977, 0.7732], ["C", "1a", 0.414, 0.4364, 0.0146], ["C", "1a", 0.4646, 0.8489, 0.7445], ["C", "1a", 0.471, 0.1019, 0.5327], ["C", "1a", 0.5117, 0.377, 0.8892], ["C", "1a", 0.6206, 0.7419, 0.6714], ["C", "1a", 0.6275, -0.0054, 0.4596], ["C", "1a", 0.7031, 0.8128, 0.5274], ["C", "1a", 0.805, 0.8309, 0.1857], ["C", "1a", 0.8358, 0.9331, 0.0402], ["C", "1a", 0.8463, 0.5244, 0.4391], ["C", "1a", 0.8841, 0.6935, 0.454], ["C", "1a", 0.9378, 0.793, 0.2924], ["H", "1a", 0.0203, 0.0863, 0.8883], ["H", "1a", 0.0517, 0.8947, 0.5462], ["H", "1a", 0.1574, 0.1728, 0.3637], ["H", "1a", 0.1366, 0.5545, 0.1297], ["H", "1a", 0.2634, 1.01, 0.0733], ["H", "1a", 0.2684, 0.7223, 0.604], ["H", "1a", 0.2653, 0.1138, 0.7301], ["H", "1a", 0.3269, 0.9112, 0.3424], ["H", "1a", 0.3724, 0.6851, 0.3518], ["H", "1a", 0.4007, 0.7903, 0.8553], ["H", "1a", 0.4146, 0.2429, 0.4773], ["H", "1a", 0.4781, 0.3606, 0.6714], ["H", "1a", 0.672, 0.3226, 0.8782], ["H", "1a", 0.6775, 0.6016, 0.7254], ["H", "1a", 0.689, 0.0547, 0.3488], ["H", "1a", 0.6749, 0.7819, 0.2183], ["H", "1a", 0.7309, 0.9624, 0.9588], ["H", "1a", 0.9166, 0.1938, 0.4672], ["H", "1a", 0.9381, 0.2802, 0.2672], ["H", "1a", 0.9398, 0.5805, 0.9271], ["O", "1a", 0.0163, 0.4199, 0.389], ["O", "1a", 0.685, 0.5004, 0.451], ["O", "1a", 0.9641, 0.3911, 0.6912], ["N", "1a", 0.0506, 0.6392, 0.5482], ["Br", "1a", 0.5634, 0.4318, 0.1654]], "relaxed_in": "r²SCAN+rVV10", "starting_structure": "a measured one from the Crystallography Open Database"}, "ground_state": {"method": "r²SCAN+rVV10", "program": "our DFT code", "energy_above_hull_meV_per_atom": 223, "magnetic_order": "none"}, "notes_on_the_results": {"notes": ["The basins leave out 5% of the cell, where the density is under 0.001 electrons per bohr³."]}, "run_times": {"this_property": ["Our DFT code, r²SCAN+rVV10 single point with Bader charges (49 atoms, 90 k-points): 40 s on 16 vCPUs (AMD EPYC)."]}}